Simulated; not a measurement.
{"film": "hydrogenated amorphous silicon carbonitride (SiCN:H) with 21% H", "gas": "N₂", "method": "Plane-wave PAW DFT in VASP 6.6.1, at Γ, in fixed periodic cells with one neutral molecule or atom of the gas. The learned potential PET-MAD-S 1.6, with D3, proposed the sites and paths, and chose the optimiser's steps. Any structure here was then relaxed on r²SCAN+rVV10's own forces, with a cutoff of 400 eV and VASP's standard PAW datasets for most non-metals. Those settings also gave the vibrations, and leave multiple bonds such as N₂'s about 1% too long. Energies are single points at those structures, with more accurate datasets and a cutoff of 600 eV, in r²SCAN+rVV10, rev-vdW-DF2, PBE0-D3(BJ) and r²SCAN. The last lacks long-range dispersion, and any of them may prefer another site or path than the first's. Spin is assumed to be absent. Energies have no zero-point or thermal term, unless they say so.", "cells": "The film is modelled by 5 periodic cells, with no surface, which were chosen from 12 for a low energy and a wide gap. Each was built from chosen groups, with no dangling bond, by Wooten, Winer and Weaire's bond switching on our own rough springs, at a chosen 2.35 g/cm³, so its chemistry is assumed, and a deposited film has more defects. The learned potential PET-MAD-S 1.6 then relaxed each, with or without a brief anneal, and kept whichever of 60 or more local disturbances lowered it, and r²SCAN+rVV10 relaxed it to zero stress. Relaxing them broke a few bonds in four of the five, so their gaps may be those of defects. This case tried 5 of them, with their atoms relaxed again in VASP.", "check_against_measurements": "This case has no verdict of its own. r²SCAN+rVV10's medians, with zero-point energy, were compared with measurements by marks that were set beforehand. For He, Ne, H₂, O₂, Ar and N₂ in plain, melt-quenched amorphous SiO₂ they're 0.07 eV from silica glass's heats of solution on average, and five bind too strongly. That passes the mark of 0.1 eV, but is 64% of their mean size, so it shows little more than that they're small. SiO₂ of ordinary density that was built by bond switching does the same.", "known_errors": "These are in r²SCAN+rVV10, with percentages of the values' mean size. A case's cells scatter by 0.12 eV (33%) on average, as a standard deviation, so a median of five is itself rough. In cells of 22 films, nearly all of light elements, eight k-points, relaxing at the final settings, or single points in a second code (our DFT code) each moved the value by at most 0.006 eV (under 2%) on average, as did eight copies of the cell with one molecule, in the learned potential. A harder search from another seed found a site more than 0.05 eV lower in 1 of 30 cells, by 0.38 eV (57% of that one).", "film_alone": {"atoms_in_a_cell": {"Si": 46, "N": 32, "C": 26, "H": 28}, "density_g_per_cm3": 2.45, "median_gap_at_Γ_eV": {"r²SCAN+rVV10": 1.91, "rev-vdW-DF2": 1.65, "PBE0-D3(BJ)": 3.42, "r²SCAN": 1.92}}, "definitions": "A cell's energy of solution is that of moving one molecule or atom from the vacuum to the lowest site found in that cell, and is negative where it binds. The gas has to stay whole, with no new covalent bond, though it may bind to a metal's ion, and H₂O, NH₃, HF and H₂ to any cation. The potential relaxed it from dozens of starts in each cell, and r²SCAN+rVV10 from the lowest few of those. A real film also has rare sites that cells so small lack, which could hold the first of a gas more tightly. The gas's vibrations are harmonic, with the film held. One whose force constant is negative or under 0.05 eV/Å² is listed as soft, and is raised to that wherever it's used. The film's strain energy is that of its atoms as they stand, with the gas taken away, minus the relaxed film's. Two of the film's atoms count as bonded up to 0.33 Å beyond their covalent radii's sum, but not a metal to a metal, Si or Ge, nor two cations that only share an edge. A bond is listed as broken or made only if their distance also changes by more than 0.5 Å.", "cells_with_a_value": 5, "doubts": ["Some of these results are doubtful; see the notes after them."], "free_gas_in_r²SCAN+rVV10": {"bonds_Å": [1.111], "wavenumbers_per_cm": [2500]}, "median_energy_of_solution_eV": {"r²SCAN+rVV10": -0.25, "rev-vdW-DF2": -0.24, "PBE0-D3(BJ)": -0.25, "r²SCAN": 0.03}, "methods_with_dispersion_agree": {"on_the_sign": true, "spread_eV": 0.01, "as_a_percent_of_r²SCAN+rVV10's": 4}, "r²SCAN+rVV10's_median_with_the_gas's_zero-point_energy_eV": -0.22, "by_cell": {"cell 1": {"energy_above_the_free_gas_eV": {"r²SCAN+rVV10": 0.17, "rev-vdW-DF2": 0.25, "PBE0-D3(BJ)": 0.16, "r²SCAN": 0.48}, "r²SCAN+rVV10": {"zero-point_energy_above_the_free_gas's_eV": 0.04, "gas's_wavenumbers_per_cm": [90, 130, 160, 190, 200, 2450], "gas's_bonds_Å": [1.115], "nearest_contacts_Å": "N···H 2.21, N···H 2.40, N···H 2.48, N···H 2.59, N···H 2.62, N···H 2.64", "gas's_Bader_charge": -0.08, "from_its_centre_to_the_untouched_film's_nearest_atom_Å": 2.18, "film's_largest_move_Å": "H 0.21", "film's_strain_energy_eV": 0.05, "film's_bonds_changed": "none", "gas's_atoms_from_its_centre_Å": "N -0.17 0.46 -0.26; N 0.17 -0.46 0.26", "film's_atoms_within_4_Å_of_that_centre": "H -1.20 0.17 1.87; H 2.14 -0.04 -1.05; H -1.78 -1.16 -1.50; H -2.52 -0.84 0.22; H 1.13 2.01 1.41; H 2.01 -0.64 1.92; H -2.61 0.48 -1.27; N 0.28 2.48 1.72; H 2.33 1.78 -0.87; N -1.97 -0.09 2.46; N -1.43 -1.86 -2.15; C 2.86 -0.84 -1.22; N -1.15 -2.98 0.88; Si 0.36 2.33 -2.45; C -0.76 0.91 -3.20; C 1.35 -3.11 -0.70; Si 2.77 -2.14 0.09; C 2.66 -1.51 1.79; Si -2.73 -2.25 0.52; N -0.49 3.37 -1.13; Si -0.45 -1.03 -3.43; C 2.16 2.30 -1.82; Si -0.53 3.56 0.60; Si 2.02 -2.14 -2.19; Si -2.58 1.15 -2.61; Si -0.10 -3.96 -0.08"}}, "cell 2": {"energy_above_the_free_gas_eV": {"r²SCAN+rVV10": -0.25, "rev-vdW-DF2": -0.38, "PBE0-D3(BJ)": -0.22, "r²SCAN": 0.05}, "r²SCAN+rVV10": {"zero-point_energy_above_the_free_gas's_eV": 0.03, "gas's_wavenumbers_per_cm": [80, 90, 120, 130, 150, 2470], "gas's_bonds_Å": [1.113], "nearest_contacts_Å": "N···H 2.34, N···H 2.49, N···H 2.62, N···H 2.69, N···H 2.93, N···H 3.07", "gas's_Bader_charge": -0.05, "from_its_centre_to_the_untouched_film's_nearest_atom_Å": 2.14, "film's_largest_move_Å": "H 1.46", "film's_strain_energy_eV": 0.04, "film's_bonds_changed": {"broken": {"Si–C": 2}, "made": {"Si–C": 1}}, "gas's_atoms_from_its_centre_Å": "N 0.30 -0.09 0.46; N -0.30 0.09 -0.46", "film's_atoms_within_4_Å_of_that_centre": "H 2.44 0.15 -0.79; H -1.18 2.23 0.76; H -0.02 -2.31 -1.63; H -1.88 0.45 -2.15; H 1.00 2.72 -0.59; H -1.91 1.04 2.27; N -1.47 -1.83 2.33; Si 0.51 -3.39 -0.76; C 3.49 -0.14 -0.60; C -1.30 1.06 3.18; C 2.20 -2.91 -0.17; Si -0.74 -0.73 3.51; N -3.51 -1.11 0.35; C 0.43 3.64 -0.81; H 1.24 -1.45 -3.27; Si -0.81 3.65 0.60; H -0.01 0.27 -3.84; N -2.40 0.47 -3.03; H -0.04 3.51 -1.80; Si -0.84 -3.39 1.93"}}, "cell 3": {"energy_above_the_free_gas_eV": {"r²SCAN+rVV10": -0.29, "rev-vdW-DF2": -0.28, "PBE0-D3(BJ)": -0.29, "r²SCAN": -0.03}, "r²SCAN+rVV10": {"zero-point_energy_above_the_free_gas's_eV": 0.02, "gas's_wavenumbers_per_cm": [40, 60, 70, 80, 100, 2480], "gas's_bonds_Å": [1.113], "nearest_contacts_Å": "N···H 2.60, N···H 2.75, N···H 2.75, N···H 2.77, N···H 2.84, N···H 3.06", "gas's_Bader_charge": -0.02, "from_its_centre_to_the_untouched_film's_nearest_atom_Å": 2.57, "film's_largest_move_Å": "H 0.05", "film's_strain_energy_eV": 0.0, "film's_bonds_changed": "none", "gas's_atoms_from_its_centre_Å": "N 0.27 -0.15 -0.46; N -0.27 0.15 0.46", "film's_atoms_within_4_Å_of_that_centre": "H -0.65 -2.39 0.79; H -0.29 2.38 -1.35; H 2.90 -0.14 0.33; H -2.27 1.75 -0.61; H 0.24 -1.31 2.83; H -2.19 -1.22 -1.95; H -3.23 -0.24 -0.89; H 1.97 -2.62 -1.08; N -0.51 -3.35 1.10; H 1.31 2.66 -2.03; C -3.01 -0.49 -1.93; H -1.67 2.24 2.30; C 0.27 3.01 -2.03; N -0.13 3.55 0.95; C -2.91 2.42 -0.03; N -0.39 -1.84 3.43; Si -0.42 2.96 2.56; N 0.76 1.96 3.34; N 2.14 -2.87 1.76"}}, "cell 4": {"energy_above_the_free_gas_eV": {"r²SCAN+rVV10": -0.26, "rev-vdW-DF2": -0.24, "PBE0-D3(BJ)": -0.28, "r²SCAN": 0.01}, "r²SCAN+rVV10": {"zero-point_energy_above_the_free_gas's_eV": 0.03, "gas's_wavenumbers_per_cm": [60, 70, 90, 120, 150, 2490], "gas's_bonds_Å": [1.112], "nearest_contacts_Å": "N···H 2.20, N···H 2.28, N···H 2.52, N···H 2.59, N···H 2.64, N···H 2.66", "gas's_Bader_charge": -0.03, "from_its_centre_to_the_untouched_film's_nearest_atom_Å": 2.36, "film's_largest_move_Å": "H 0.07", "film's_strain_energy_eV": 0.01, "film's_bonds_changed": "none", "gas's_atoms_from_its_centre_Å": "N -0.29 0.17 0.45; N 0.29 -0.17 -0.45", "film's_atoms_within_4_Å_of_that_centre": "H 1.17 -2.05 0.48; H -1.00 1.04 2.34; H 2.33 1.46 0.62; H -1.30 2.49 -0.28; H -0.54 -0.07 -2.91; H -2.94 0.16 0.68; H 1.48 -1.28 -2.37; H 1.66 2.55 -0.61; N 1.73 -2.86 0.23; H 1.93 -1.21 2.55; C 2.41 2.48 0.19; H -0.39 2.51 -2.47; H 2.93 0.20 2.25; N -1.53 1.21 3.19; H -0.88 -3.59 0.67; C -3.64 0.97 0.44; N 2.27 -1.90 -2.52; N -2.97 0.35 -2.53; H 0.25 -3.74 -1.32; Si -1.56 0.76 -3.59"}}, "cell 5": {"energy_above_the_free_gas_eV": {"r²SCAN+rVV10": -0.24, "rev-vdW-DF2": -0.2, "PBE0-D3(BJ)": -0.25, "r²SCAN": 0.03}, "r²SCAN+rVV10": {"zero-point_energy_above_the_free_gas's_eV": 0.02, "gas's_wavenumbers_per_cm": ["soft", 70, 90, 110, 130, 2470], "gas's_bonds_Å": [1.114], "nearest_contacts_Å": "N···H 2.41, N···H 2.63, N···H 2.68, N···H 2.84, N···Si 3.06, N···N 3.17", "gas's_Bader_charge": -0.04, "from_its_centre_to_the_untouched_film's_nearest_atom_Å": 1.79, "film's_largest_move_Å": "H 3.20", "film's_strain_energy_eV": 0.01, "film's_bonds_changed": {"broken": {"Si–H": 1, "Si–C": 1}, "made": {"Si–H": 1}}, "gas's_atoms_from_its_centre_Å": "N 0.54 0.10 0.08; N -0.54 -0.10 -0.08", "film's_atoms_within_4_Å_of_that_centre": "H 0.42 0.92 2.34; H 0.97 -0.85 -2.40; H 2.25 -1.72 0.92; H -1.29 -2.75 0.63; N 1.75 -0.35 -2.82; H 0.83 -3.23 0.58; Si -1.81 -1.58 -2.44; N -0.38 -2.45 -2.39; N -0.55 3.32 -0.79; H -0.01 -1.99 2.86; C 1.10 1.00 3.19; Si 1.85 1.35 -2.72; N 0.23 1.87 -3.05; Si -1.10 2.62 -2.25; H 2.12 0.99 2.78; Si 1.12 3.55 -0.45; C 2.49 2.46 -1.36; N -2.63 1.65 -2.18; H -2.90 -0.94 2.31; Si -2.77 -2.74 0.53; C -3.10 -2.13 -1.28"}}}, "notes_on_the_results": {"doubts": ["The gas broke up or bonded to the film in 125 of the learned potential's 930 relaxations to a site. Those runs are left out. Many starts force it into tight places, so that share isn't a likelihood. Such a reaction could hold it more tightly, or carry it through in another form.", "At cell 5's lowest site, the film has settled 0.32 eV below its first form, even with the gas taken out, so that energy counts from the settled film."]}, "run_times": ["r²SCAN+rVV10 relaxation and vibrations of the free gas, in VASP (2 atoms): 443 s on 16 vCPUs (Intel Xeon).", "single points in r²SCAN+rVV10, then rev-vdW-DF2, then r²SCAN, then PBE0-D3(BJ), in VASP, 16 runs (2 to 134 atoms): 156 to 1,603 s each on 16 vCPUs (AMD EPYC, Intel Xeon).", "r²SCAN+rVV10 relaxation of the film alone, in VASP, 9 runs (132 atoms): 229 to 516 s each on 16 vCPUs (AMD EPYC, Intel Xeon).", "the search for sites and paths with the learned potential PET-MAD-S 1.6, 5 runs (134 atoms): 1,863 to 4,713 s each on 16 vCPUs (AMD EPYC, Intel Xeon).", "r²SCAN+rVV10 relaxation of the gas at a site, in VASP, 14 runs (134 atoms): 216 to 897 s each on 16 vCPUs (AMD EPYC, Intel Xeon).", "r²SCAN+rVV10 search for the saddle at a top, in VASP, 7 runs (134 atoms): 389 to 1,865 s each on 16 vCPUs (AMD EPYC, Intel Xeon).", "r²SCAN+rVV10 relaxations from both sides of the highest top, in VASP, 4 runs (134 atoms): 995 to 1,642 s each on 16 vCPUs (AMD EPYC, Intel Xeon).", "single points in r²SCAN+rVV10, in VASP, 9 runs (132 atoms): 218 to 344 s each on 16 vCPUs (AMD EPYC).", "r²SCAN+rVV10 vibrations of the gas in the held film, in VASP, 9 runs (134 atoms): 535 to 1,054 s each on 16 vCPUs (AMD EPYC, Intel Xeon)."]}